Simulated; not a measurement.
{"formula": "Ti6NbZn", "space_group": "P4/mmm", "property": "magnetic ordering temperature, exchange couplings and magnons", "method": {"name": "r²SCAN linear response, with a classical Monte Carlo", "program": "The DFT code and UppASD 6.0.2"}, "notes": ["The spins are turned slightly, with all the electrons free to relax, and the energy is mapped on E = −Σ J e·e over pairs of unit vectors, so a positive J favours parallel spins.", "The model leaves out anisotropy, which can hold a collinear order against a small gain.", "The Curie–Weiss temperature is much rougher than an ordering temperature, and can have the wrong sign where couplings compete.", "A coupling's neighbours are the number of such pairs that an atom of its first site has, on average.", "An element's sites are numbered as they come in the structure.", "The remaining notes are on the crystal's structure and ground state.", "r²SCAN can give a metal moments that are too large, or that the real one lacks, and can choose the wrong order."], "caution": "Some of these results are doubtful; see the notes after them.", "structure": {"cell": {"a": 6.241, "c": 3.488}, "sites": [["Ti", "2e", 0, 0.5, 0.5], ["Ti", "4j", 0.2508, 0.2508, 0], ["Nb", "1b", 0, 0, 0.5], ["Zn", "1d", 0.5, 0.5, 0.5]], "relaxed_in": "r²SCAN", "starting_structure": "a calculated one from the Alexandria database"}, "values": {"curie_temperature_K": null, "mean_field_temperature_K": null, "curie_weiss_temperature_K": -105, "model_keeps_the_order": false, "magnon_bandwidth_meV": null, "mean_spins_with_what_they_induce_μB": {"Ti1": 1.16, "Ti2": 0.49, "Nb": 0.64}, "chief_couplings": [{"pair": "Ti1–Ti2", "distance_Å": 2.81, "neighbours": 8, "spins": "parallel", "J_meV": 5.7}, {"pair": "Ti1–Ti2", "distance_Å": 5.23, "neighbours": 16, "spins": "parallel", "J_meV": 1.1}, {"pair": "Ti2–Nb", "distance_Å": 2.82, "neighbours": 2, "spins": "opposed", "J_meV": -4.8}, {"pair": "Ti2–Ti2", "distance_Å": 3.11, "neighbours": 2, "spins": "parallel", "J_meV": -1.9}, {"pair": "Ti2–Ti2", "distance_Å": 3.13, "neighbours": 2, "spins": "parallel", "J_meV": -7.2}, {"pair": "Ti1–Nb", "distance_Å": 3.12, "neighbours": 2, "spins": "opposed", "J_meV": -24.8}, {"pair": "Ti1–Ti1", "distance_Å": 3.49, "neighbours": 2, "spins": "parallel", "J_meV": -24.2}, {"pair": "Nb–Nb", "distance_Å": 3.49, "neighbours": 2, "spins": "parallel", "J_meV": -3.2}]}, "ground_state": {"method": "r²SCAN", "program": "dft", "energy_above_hull_meV_per_atom": 49, "magnetic_order": "ferrimagnetic"}, "notes_on_the_results": {"notes": ["In this calculation it is a metal.", "All of one atom's couplings add up to: Ti1 +80.6, Ti2 +25.0, Nb +114 meV. In such a sum each counts as positive where it favours this order. The model fades them out between 12 and 24 Å, and each sum is of the faded ones, though the chief couplings are given whole. In the model, parallel spins lie 37 meV per spin above this order, with the structure held.", "Cooled in UppASD, the model ends in a spiral or canted state, 0.39 meV per spin below this order. That gain is 1.4% of the cooled state's energy. In that state the Ti1–Ti2 pairs at 2.81 Å that are parallel in this order have a mean cosine of +0.09, and the Ti1–Ti1 pairs at 3.49 Å that are parallel in this order have a mean cosine of −0.84.", "In a classical Monte Carlo (UppASD) the cooled state orders at 183 K, against 385 K in mean field. Since that state isn't the collinear order that was calculated, neither of its temperatures is given as a value. Couplings from small turns may not hold so far from the calculated order, so they suggest only that turning some spins would lower it. Moments this small change their size as they turn, which the model leaves out, so the temperatures may be wrong by a factor of two or more. In a ferrimagnet the Curie–Weiss temperature describes only the susceptibility far above the transition, and says little about the transition itself.", "The response is on a k-mesh of 686 points, with a smearing of 0.1 eV.", "A metal's distant couplings converge slowly. In our test on 142 metals of up to 16 atoms, by the force theorem, a k-mesh 1.5 times as fine, with the couplings faded out by 36 Å, changed the mean-field temperature by a median 1%. It changed those stiffnesses and magnon speeds that we would give as values by a median 3%, and one in ten by over 14%, and it reversed the order's stability against small turns in 9 of the metals."]}, "run_times": {"this_property": ["r²SCAN single point (8 atoms, 108 k-points, spin-polarised, light settings): 8 s on 4 vCPUs (AMD EPYC).", "r²SCAN single point with exchange couplings (8 atoms, 686 k-points, spin-polarised): 22 min on 8 vCPUs (Intel Xeon).", "UppASD, classical Heisenberg Monte Carlo temperature scan with the model's ground state (7 spins and 10,444 couplings per cell, supercells of some thousands of spins): 11 min on 4 vCPUs (AMD EPYC).", "Together these used 3.6 vCPU-hours."]}}